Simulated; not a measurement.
{"formula": "InGaAsP", "space_group": "R3m", "property": "electric field gradients and quadrupole couplings", "method": {"name": "r²SCAN+rVV10", "program": "dft", "known_error": "In our tests on 74 crystals, 83 quadrupole couplings of various elements lay typically 10% from the measured ones, and within 25% four times in five, though small ones can be far off."}, "notes": ["The gradients are for atoms at rest. Vzz is the tensor's principal value of largest size. A coupling is the size of eQVzz/h, for the isotope's tabulated quadrupole moment Q (Stone, IAEA, INDC(NDS)-0833, 2021).", "Spin–orbit coupling is left out, which can move the gradients at and beside In. In our tests it moved some heavy elements' by next to nothing, and Bi's in Bi₂Se₃ by over half."], "caution": "The crystal's structure or ground state is in some doubt; see the notes after the results.", "structure": {"cell": {"a": 4.065, "c": 20.116}, "sites": [["In", "3a", 0, 0, 0], ["Ga", "3a", 0, 0, 0.4948], ["As", "3a", 0, 0, 0.6158], ["P", "3a", 0, 0, 0.1266]], "relaxed_in": "r²SCAN+rVV10", "starting_structure": "a calculated one from the Alexandria database"}, "values": {"sites": {"In": {"Vzz_1e21_V_per_m2": -0.36, "asymmetry": 0.0, "isotope": "115In", "quadrupole_coupling_size_MHz": 6.81, "highest_NQR_line_MHz": 1.14}, "Ga": {"Vzz_1e21_V_per_m2": -0.67, "asymmetry": 0.0, "isotope": "69Ga", "quadrupole_coupling_size_MHz": 2.76, "highest_NQR_line_MHz": 1.38}, "As": {"Vzz_1e21_V_per_m2": 5.12, "asymmetry": 0.0, "Vzz_axis": "along c (towards a neighbouring Ga)", "isotope": "75As", "quadrupole_coupling_size_MHz": 38.5, "highest_NQR_line_MHz": 19.3}, "P": {"Vzz_1e21_V_per_m2": -1.57, "asymmetry": 0.0}}}, "ground_state": {"method": "r²SCAN+rVV10", "program": "dft", "energy_above_hull_meV_per_atom": 88, "magnetic_order": "none"}, "notes_on_the_results": {"notes": ["By Löwdin's projections, As's p orbital along the axis of Vzz holds 1.21 electrons, and the two across it 1.28 each on average. These counts move charge from anions to cations, so they compare only between sites with like neighbours, and to about 0.03 electron. In our tests an imbalance of under 0.2 electron followed the gradient poorly.", "The remaining notes are on the crystal's structure and ground state.", "In r²SCAN+rVV10, a gap as narrow as this crystal's is often half the real one, or less."]}, "run_times": {"this_property": ["r²SCAN+rVV10 single point with electric field gradients (4 atoms, 500 k-points): 12 s on 4 vCPUs (AMD EPYC).", "r²SCAN+rVV10 single point (4 atoms, 500 k-points): 14 s on 4 vCPUs (AMD EPYC).", "Together these used 1.7 vCPU-minutes."]}}